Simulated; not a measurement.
{"formula": "Ba8Ni3Si43", "space_group": "R32", "property": "electric field gradients and quadrupole couplings", "method": {"name": "r²SCAN", "program": "our DFT code", "known_error": "In our tests on 74 crystals, 83 quadrupole couplings of various elements lay typically 10% from the measured ones, and within 25% four times in five, though small ones can be far off."}, "notes": ["The gradients are for atoms at rest. Vzz is the tensor's principal value of largest size. A coupling is the size of eQVzz/h, for the isotope's tabulated quadrupole moment Q (Stone, IAEA, INDC(NDS)-0833, 2021). A site's number counts its element's sites in the structure's order.", "The gradient at Ni is less sure than the known error says. In our repeats of gradients over 0.3 × 10²¹ V/m² that passed our other checks, our DFT code's and VASP's sizes differed by over a quarter at 17 of 48 sites of Ni and 12 of 44 of Ir, against 4% of all others."], "caution": "Some of these results are doubtful; see the notes after them.", "values": {"sites": {"Ba1": {"Vzz_1e21_V_per_m2": -0.07, "asymmetry": 0.0, "Vzz_axis": "along c (towards a neighbouring Si)", "isotope": "137Ba", "quadrupole_coupling_size_MHz": 0.411, "highest_NQR_line_MHz": 0.205}, "Ba2": {"Vzz_1e21_V_per_m2": -7.96, "asymmetry": 0.23, "Vzz_axis": "at 51° to its shortest bond (to Si)", "isotope": "137Ba", "quadrupole_coupling_size_MHz": 45.4, "highest_NQR_line_MHz": 22.9}, "Ba3": {"Vzz_1e21_V_per_m2": -8.58, "asymmetry": 0.22, "Vzz_axis": "at 51° to its shortest bond (to Si)", "isotope": "137Ba", "quadrupole_coupling_size_MHz": 48.9, "highest_NQR_line_MHz": 24.7}, "Ni": {"Vzz_1e21_V_per_m2": 1.19, "asymmetry": 0.04, "isotope": "61Ni", "quadrupole_coupling_size_MHz": 4.68, "highest_NQR_line_MHz": 2.34}, "Si1": {"Vzz_1e21_V_per_m2": -0.29, "asymmetry": 0.0}, "Si2": {"Vzz_1e21_V_per_m2": -1.21, "asymmetry": 0.0}, "Si3": {"Vzz_1e21_V_per_m2": 1.03, "asymmetry": 0.07}, "Si4": {"Vzz_1e21_V_per_m2": -4.43, "asymmetry": 0.62}, "Si5": {"Vzz_1e21_V_per_m2": 0.42, "asymmetry": 0.48}, "Si6": {"Vzz_1e21_V_per_m2": -4.12, "asymmetry": 0.45}, "Si7": {"Vzz_1e21_V_per_m2": 0.53, "asymmetry": 0.72}, "Si8": {"Vzz_1e21_V_per_m2": 0.84, "asymmetry": 0.7}, "Si9": {"Vzz_1e21_V_per_m2": 1.0, "asymmetry": 0.98}}}, "structure": {"cell": {"a": 14.591, "c": 17.84}, "sites": [["Ba", "6c", 0, 0, 0.2464], ["Ba", "9d", 0.237, 0, 0], ["Ba", "9e", 0.7365, 0, 0.5], ["Ni", "9d", 0.7505, 0, 0], ["Si", "6c", 0, 0, 0.0658], ["Si", "6c", 0, 0, 0.4349], ["Si", "9e", 0.249, 0, 0.5], ["Si", "18f", 0.0172, 0.8495, 0.1004], ["Si", "18f", 0.027, 0.1669, 0.6094], ["Si", "18f", 0.0636, 0.8073, 0.686], ["Si", "18f", 0.0641, 0.2433, 0.1873], ["Si", "18f", 0.0867, 0.5427, 0.4768], ["Si", "18f", 0.0877, 0.5445, 0.9795]], "relaxed_in": "r²SCAN", "starting_structure": "a calculated one from the Materials Project"}, "ground_state": {"method": "r²SCAN", "program": "our DFT code", "energy_above_hull_meV_per_atom": 11, "magnetic_order": "none"}, "notes_on_the_results": {"notes": ["At Ba1, a coarser mesh of k-points changes the gradient by 7%.", "At Ni, Si1, Si2, Si3, Si4, Si5, Si6, Si7, Si8 and Si9, a coarser mesh of k-points may change the gradient by up to a quarter, or by 0.04 × 10²¹ V/m² where it is small.", "Where the asymmetry is near 1, Vzz's sign and axis say little."]}, "run_times": {"this_property": ["Our DFT code, r²SCAN single point with electric field gradients, 2 runs (54 atoms): 23 s (54 k-points) and 46 s (108 k-points) on 16 vCPUs (AMD EPYC)."]}}